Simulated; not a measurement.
{"formula": "PbSe", "space_group": "I4/mmm", "property": "band gap", "method": {"name": "HSE06, without phonons or spin–orbit coupling, but for the values that name the coupling", "program": "dft", "known_error": "In our tests on 56 compounds of Tl, Pb or Bi, HSE06 without spin–orbit coupling missed the measured gap by 0.5 eV on average, and was usually too wide."}, "notes": ["HSE06's band edges were sought on its k-mesh, at points where the ground state's bands lie at or near their edges, and where its own levels pointed to a narrower gap. So a place that symmetry doesn't fix is usually taken from those bands, and is only rough.", "The change that spin–orbit coupling makes to the gap is from HSE06 made self-consistent with it.", "In our tests on 16 gaps under 4 eV, HSE06 with the coupling was 0.2 eV narrower than measured on average, and it can be 1 eV narrower in an ionic crystal.", "Coordinates of k are in the reciprocal axes of the conventional cell."], "structure": {"cell": {"a": 4.348, "c": 13.076}, "sites": [["Pb", "4e", 0, 0, 0.1408], ["Se", "4e", 0, 0, 0.354]], "relaxed_in": "r²SCAN+rVV10", "starting_structure": "a calculated one from the Alexandria database"}, "values": {"band_gap_eV": 1.0, "gap_type": "indirect", "valence_top_at": "near k = (0.43, 0, 1)", "conduction_bottom_at": "zone-boundary point k = (0, 0, 1)", "least_direct_gap_eV": 1.67, "least_direct_gap_at": "near k = (0.46, 0, 0.04)", "band_gap_with_spin_orbit_eV": 0.85, "least_direct_gap_with_spin_orbit_eV": 1.15}, "measured": ["Measured on PbSe (phase not stated): band gap 0.27 eV (bulk).", "Measured on PbSe (phase not stated): band gap 0.26 eV (298 K, direct, at L, optical absorption).", "Measured on PbSe (Fm-3m): band gap 0.28 eV (direct).", "Measured on PbSe (rocksalt, Fm-3m): smallest direct gap 0.29 eV (300 K)."], "ground_state": {"method": "r²SCAN+rVV10", "program": "dft", "energy_above_hull_meV_per_atom": 93, "band_gap_eV": 0.71, "band_gap_with_spin_orbit_eV": 0.57, "magnetic_order": "none"}, "notes_on_the_results": {"notes": ["The remaining notes are on the crystal's structure and ground state.", "The crystal lies 93 meV per atom above another structure of this formula, a measured one (COD 9011360) in space group Fm-3m."]}, "run_times": {"this_property": ["HSE06 single point with band energies, 2 runs (4 atoms): 7 s (32 k-points, bands at 3 k-points) and 16 s (147 k-points, bands at 8 k-points) on 16 vCPUs (AMD EPYC).", "HSE06+SOC single point with band energies (4 atoms, 32 k-points, bands at 3 k-points): 36 s on 16 vCPUs (AMD EPYC).", "Together these used 16 vCPU-minutes."]}}